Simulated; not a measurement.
{"formula": "Ba3MgPt2O9", "space_group": "P-3m1", "property": "magnetic ground state among collinear orders", "method": {"name": "r²SCAN", "program": "dft", "known_error": "On oxides and halides that come out as metals without a U in our tests, it told rightly whether a magnet has a net moment or is an antiferromagnet in 25 of 44, and gave moments to 32 of 38 that have no magnetic order. Its competing phases and elements may have used any of our builds. Put on one zero, their energies agreed within 0.13 meV per atom in nine of ten, but about one magnetic run in fifty ended in another state."}, "notes": ["The moments are spins alone, and a site's is that within a sphere whose radius is about 0.4 of its atom's shortest bond.", "A label such as O1 counts that element's sites, in the structure's order.", "The values with spin–orbit coupling rest on a further run, with no atom moved and the spins started along c. All the others leave it out.", "Without a U, r²SCAN can turn an insulating oxide or halide with moments into a metal.", "r²SCAN can give a metal moments that are too large, or that the real one lacks, and can choose the wrong order."], "caution": "Some of these results are doubtful; see the notes after them.", "values": {"magnetic_order": "ferromagnetic", "kind_of_order_is_decided_in_this_method": true, "net_moment_μB_per_formula_unit": 2.0, "magnetisation_T": 0.12, "site_moments_μB": {"Pt": 0.31, "O1": 0.14, "O2": 0.11}, "spin_polarisation_at_fermi_level_percent": -99, "whole_band_gap_of_the_insulating_spin_eV": 0.95, "with_spin_orbit": {"sizes_of_spin_moments_μB": {"Pt": 0.0}, "net_spin_moment_μB_per_formula_unit": 0.0}, "without_it_on_the_same_k_points": {"sizes_of_spin_moments_μB": {"Pt": 0.31}, "net_spin_moment_μB_per_formula_unit": 2.0}, "list_of_orders": [{"order": "parallel spins", "energy_meV_per_magnetic_atom": 0}, {"order": "spins opposed in 1/6 of the Pt–Pt pairs at 4.08 Å and 1/3 at 5.69 Å", "energy_meV_per_magnetic_atom": 19.6}, {"order": "spins opposed in none of the Pt–Pt pairs at 4.08 Å and all at 5.69 Å", "energy_meV_per_magnetic_atom": 24}, {"order": "spins opposed in 1/3 of the Pt–Pt pairs at 4.08 Å and 1/3 at 5.69 Å", "energy_meV_per_magnetic_atom": 34}]}, "structure": {"cell": {"a": 5.725, "c": 7.015}, "sites": [["Ba", "1a", 0, 0, 0], ["Ba", "2d", "1/3", "2/3", 0.334], ["Mg", "1b", 0, 0, 0.5], ["Pt", "2d", "1/3", "2/3", 0.83], ["O", "3e", 0.5, 0, 0], ["O", "6i", 0.1719, 0.8281, 0.6722]], "relaxed_in": "r²SCAN", "starting_structure": "a calculated one from the Alexandria database"}, "ground_state": {"method": "r²SCAN", "program": "dft", "energy_above_hull_meV_per_atom": 51}, "notes_on_the_results": {"notes": ["By their coarse meshes of k-points, the list's energies can be several meV off.", "The polarisation is averaged over about 0.1 eV, and is negative since it favours the minority spin.", "The crystal lies 51 meV per atom above another structure of this formula, one built by analogy with a form of Ba₃MgIr₂O₉, in space group P6_3/mmc.", "The pairs that O bridges at over 140° are Pt–O–Pt at 4.08 Å (180°).", "This is the lowest state found from 12 collinear starts. The list's distances and energies, per Pt, are from rougher runs with fewer k-points, on the structure relaxed from parallel spins. With the two compared states relaxed and with the full k-points, the best other state of short period (spins opposed in none of the pairs at 4.08 Å and all at 5.69 Å) lies 22 meV per Pt higher. An order that turns over less often, as with two layers up and two down, or unevenly, as with one spin in four, lies closer to parallel spins, at +18.5 meV per Pt with the full k-points, but isn't counted as the best other state. The list leaves out further states, from +37 up.", "The Pt ions lie on a symmetry axis and, by a rough count from the net moment, may have their d level partly filled. Uniform strains that split it led to no clearly lower state, but no run started from a Jahn–Teller distortion that alternates from ion to ion. So r²SCAN could have missed a gap that needs such a distortion, or an order of the orbitals or charges.", "The ground state's Fermi level lies about 0.3 eV below a gap of about 0.5 eV, with 2 holes between them for every 15 atoms. It is a half-metal, with its gap in the majority spin.", "Its states at the Fermi level have no value with spin–orbit coupling, since the ground state and the further runs with it and without it don't all have the same net moment, which may or may not be the coupling's doing.", "The moments vanish in a run with spin–orbit coupling, so the magnetic order that is given may exist only without it."]}}